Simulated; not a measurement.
{"formula": "SrMgSbF", "space_group": "P4/nmm", "property": "point defect", "of": {"defect": "O on Sb's site"}, "method": {"name": "DD-RSH-CAM supercell at one k-point, with the atoms held where r²SCAN left them after a search in PBEsol, and corrected for its size", "program": "VASP 6.6.1, with our DFT code for the band gap and the permittivities, and pydefect 0.10.1 for the correction", "known_error": "Seventeen donors' levels were 0.19 eV from measured ones on average, but the six deeper than 0.1 eV were 0.4 off and the worst 1.7."}, "notes": ["Charges from +1 to −1 were calculated, in a supercell of 48 atoms whose images lie 10.0 Å apart. There, at one mean-value k-point, away from Γ, VASP relaxed nine defect structures with PBEsol, and then, with r²SCAN, the best at each charge that the defect held. A relaxation stops, often at its first step in the second functional, once it is predicted to gain under 4 meV more in the first or 8 meV in the second, and that gain is counted. One that runs out of steps may have up to 50 meV left. The size correction (after Kumagai and Oba) uses a static permittivity of 14.8 to 15.7 by axis.", "Only the nearest neighbours are listed, so longer bonds may be left out.", "A shallow level's depth isn't the hybrid's own, since the model takes its mass and permittivity from the study in r²SCAN. In our tests on seven alkali halides, DD-RSH-CAM's gap was within 0.45 eV of the measured one in five, and 0.8 and 1.3 eV too wide in the two fluorides. So this gap may be too wide, and levels may lie nearer one edge or both than is given.", "The remaining notes are on the crystal's structure and ground state.", "The gap in r²SCAN is typically 20 to 30% too narrow, by our tests.", "With spin–orbit coupling a gap in r²SCAN is usually too narrow, so it needn't be nearer the real one than the gap without."], "structure": {"origin_choice": 2, "cell": {"a": 4.467, "c": 9.442}, "sites": [["Sr", "2c", 0.25, 0.25, 0.3725], ["Mg", "2a", 0.75, 0.25, 0], ["Sb", "2c", 0.25, 0.25, 0.8121], ["F", "2b", 0.75, 0.25, 0.5]], "relaxed_in": "r²SCAN", "starting_structure": "a calculated one from the Alexandria database"}, "values": {"host_band_gap_eV": 1.98, "stable_charges": [1, 0], "transition_levels": [{"charges": "+1/0", "above_valence_band_eV": 1.96, "below_conduction_band_eV": 0.02, "kind": "shallow donor"}]}, "ground_state": {"method": "r²SCAN", "program": "our DFT code", "energy_above_hull_meV_per_atom": 24, "magnetic_order": "none"}, "notes_on_the_results": {"notes": ["VASP then ran DD-RSH-CAM on three of the defect's structures and on the perfect cell, with the atoms held. Those are the states that were stable in r²SCAN or might become so, and the hybrid hasn't tested any other charge. The valence-band top is the perfect cell's highest level, moved by r²SCAN's step from its k-point to the true top, and the gap of 2.0 eV is DD-RSH-CAM's by our DFT code. These values leave out spin–orbit coupling, which narrows the ground state's gap by 0.17 eV. DD-RSH-CAM's share of exact exchange falls from 100% at short range to 16% at long range, which is the inverse of the crystal's electronic permittivity, and is half way between at 0.4 Å.", "As the Fermi level rises through the gap, the defect's charge goes from +1 to 0. (+1/0) is shallow: no deeper state of its electron was found, and a hydrogen-like model with a calculated band mass of 0.31 free-electron masses binds it by roughly 0.019 eV. No negative state was found to be stable in the gap (though the crossing (+1/−1) lies only 0.16 eV inside the conduction band).", "Counting from the valence-band top, the study from r²SCAN's energies, in HSE06's gap of 1.7 eV, has (+1/0) shallow, about 0.019 eV from the conduction-band bottom by a hydrogen-like model.", "At a charge of +1, it has 4 Mg at 2.07 Å, where Sb had 4 Mg at 2.85 Å and 4 Sr at 3.61 Å (of which 4 Sr are now 4.63 Å away), and lies 1.5 Å off the site."]}, "run_times": {"this_property": ["Our DFT code, r²SCAN DFPT permittivity and Born charges with their ground state (8 atoms, 72 k-points, 200-point k-mesh for the density and further k-points of its own for the field's response): 97 s on 4 vCPUs (AMD EPYC).", "Our DFT code, RPA@r²SCAN dielectric matrix at one q-point with its ground state (8 atoms, 4 k-points, 786 empty bands, 150 eV screening cutoff): 21 s on 16 vCPUs (AMD EPYC).", "Our DFT code, DD-RSH-CAM single point (8 atoms, 75 k-points): 30 s on 16 vCPUs (AMD EPYC).", "Our DFT code, DD-RSH-CAM's screened stand-in single point with band energies (8 atoms, 75 k-points, bands at 3 k-points): 50 s on 16 vCPUs (AMD EPYC).", "Our DFT code, HSE06 single point with band energies (8 atoms, 75 k-points, bands at 3 k-points): 37 s on 16 vCPUs (AMD EPYC).", "Our DFT code, r²SCAN single point with band energies (8 atoms, 147 k-points, bands at 4 k-points): 7 s on 4 vCPUs (AMD EPYC).", "Our DFT code, r²SCAN DFPT Γ-point phonons, permittivity and Born charges with their ground state (8 atoms, 72 k-points, 200-point k-mesh for the density and further k-points of its own for the field's response): 53 s on 16 vCPUs (AMD EPYC).", "pydefect, finite-size charge corrections, 11 runs: 2 to 3 s each on 4 vCPUs, summing to 26 s.", "Its runs, timed or not, include those on the perfect crystal, and the semilocal search for the defect's structures."]}}